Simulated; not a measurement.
{"material": "amorphous Zr₀.₆Ga₀.₄O₁.₈ on 4H-SiC", "family": "amorphous insulators on GaN and silicon carbide", "design": {"channel": "4H-SiC", "host": "Zr", "guest": "Ga", "share": 0.4, "nitrogen": 0}, "what": "one periodic stack of amorphous Zr₀.₆Ga₀.₄O₁.₈ and 4H-SiC(0001), with two interfaces", "formula": "Ga14Zr21C120H24O75Si120", "method": "Quenched from the melt with the learned potential PET-MAD, and partly relaxed in r²SCAN with the channel's inner planes held. The barriers use this stack's line-up, HSE06 edges for the channel, and dielectric-dependent PBE0 edges for the vibrating glass. The channel is two mirrored halves, whose backs are capped with hydrogen and face each other across a gap.", "check_against_measurements": {"summary": "Barriers for holes were compared with 18 photoemission values from three groups, mostly of simple oxides on GaN. A change of insulator within one group's values was 0.63 eV off, against 1.03 eV for predicting no change, but among the metal oxides alone it was hardly better than predicting no change. Barriers for electrons failed the same check (1.6 eV off, no better than no change), and oxynitrides, the interface's own dipole and the other properties are unchecked.", "properties": {"barrier for holes": {"bar": "missed, with an error in a change of 0.63 eV, where 0.5 was allowed and predicting no change gives 1.03", "least_change_taken_as_resolved": "0.65 eV"}}, "failed": {"barrier for electrons": "an error in a change of 1.63 eV, against a bar of 0.50 and 1.60 for predicting no change"}}, "known_limit": "Against 12 measured cases on GaN and SiC, ten of this method's conduction edges were within about 0.8 eV, as often high as low. MgO's was about 3 eV too low, and that of an oxide of Al and Ti 1.5 eV too high. So a change in the barrier for electrons between insulators was no better than predicting none.", "caveats": ["By our own rule, a cell is partly crystallised if its cations' strongest Bragg peak is over half a perfect crystal's. Glassy ones have 0.15 to 0.4 of it, and some lie between.", "The hybrid's gaps of these glasses can miss those of real films by about 2 eV either way. Silica's is 9.9 eV against a measured 8.9 (Afanas'ev and Stesmans, 2000), and MgO's barriers on GaN are 2.3 eV for holes and 0.1 for electrons, against a measured 1.2 and 2.8 (Supardan and colleagues, 2019)."], "quench_ps": 13.8, "partly_crystallised": false, "strongest_bragg_peak_of_the_cations": 0.319, "barriers_ev": {"electrons": 0.677, "holes": 1.71}, "r2scan_gap_at_one_k_point_ev": 3.123, "largest_force_left_ev_angstrom": 0.125, "structure_from_learned_potential": {"lattice_angstrom": [[9.228, 5.328, 0.0], [-9.228, 5.328, 0.0], [0.0, 0.0, 43.61]], "sites_fractional": [["Si", 0.9958, 0.5036, 0.6282], ["Si", 0.1658, 0.8351, 0.6284], ["Si", 0.9978, 0.0046, 0.6288], ["Si", 0.1624, 0.3347, 0.6291], ["Si", 0.3277, 0.6675, 0.626], ["Si", 0.3308, 0.1673, 0.6282], ["Si", 0.4963, 0.501, 0.6273], ["Si", 0.6642, 0.8351, 0.6273], ["Si", 0.4952, 0.9987, 0.6281], ["Si", 0.6647, 0.3363, 0.6307], ["Si", 0.8252, 0.6688, 0.6304], ["Si", 0.8321, 0.1696, 0.628], ["C", 0.1617, 0.6685, 0.613], ["C", 0.331, 0.0005, 0.6136], ["C", 0.1643, 0.1694, 0.6144], ["C", 0.3286, 0.4998, 0.6139], ["C", 0.4971, 0.8339, 0.6134], ["C", 0.4989, 0.3337, 0.6145], ["C", 0.663, 0.6685, 0.6134], ["C", 0.8321, 0.0028, 0.6137], ["C", 0.6636, 0.1686, 0.6153], ["C", 0.8287, 0.5029, 0.6152], ["C", 0.9967, 0.8349, 0.6158], ["C", 0.9974, 0.3362, 0.6141], ["Si", 0.1654, 0.667, 0.5702], ["Si", 0.333, 0.9999, 0.5706], ["Si", 0.166, 0.1673, 0.5709], ["Si", 0.3322, 0.4994, 0.5706], ["Si", 0.4997, 0.8334, 0.5703], ["Si", 0.5003, 0.3331, 0.571], ["Si", 0.6664, 0.667, 0.5706], ["Si", 0.8336, 0.0006, 0.5705], ["Si", 0.666, 0.1674, 0.5712], ["Si", 0.8323, 0.5006, 0.5713], ["Si", 0.9992, 0.8333, 0.5714], ["Si", 0.9995, 0.3337, 0.5708], ["C", 0.1667, 0.5, 0.5564], ["C", 0.3333, 0.8333, 0.5564], ["C", 0.1667, 1.0, 0.5564], ["C", 0.3333, 0.3333, 0.5564], ["C", 0.5, 0.6667, 0.5564], ["C", 0.5, 0.1667, 0.5564], ["C", 0.6667, 0.5, 0.5564], ["C", 0.8333, 0.8333, 0.5564], ["C", 0.6667, 1.0, 0.5564], ["C", 0.8333, 0.3333, 0.5564], ["C", 0.0, 0.6667, 0.5564], ["C", 0.0, 0.1667, 0.5564], ["Si", 0.1667, 0.5, 0.5129], ["Si", 0.3333, 0.8333, 0.5129], ["Si", 0.1667, 1.0, 0.5129], ["Si", 0.3333, 0.3333, 0.5129], ["Si", 0.5, 0.6667, 0.5129], ["Si", 0.5, 0.1667, 0.5129], ["Si", 0.6667, 0.5, 0.5129], ["Si", 0.8333, 0.8333, 0.5129], ["Si", 0.6667, 1.0, 0.5129], ["Si", 0.8333, 0.3333, 0.5129], ["Si", 0.0, 0.6667, 0.5129], ["Si", 0.0, 0.1667, 0.5129], ["C", 0.1667, 0.6667, 0.4985], ["C", 0.3333, 0.0, 0.4985], ["C", 0.1667, 0.1667, 0.4985], ["C", 0.3333, 0.5, 0.4985], ["C", 0.5, 0.8333, 0.4985], ["C", 0.5, 0.3333, 0.4985], ["C", 0.6667, 0.6667, 0.4985], ["C", 0.8333, 0.0, 0.4985], ["C", 0.6667, 0.1667, 0.4985], ["C", 0.8333, 0.5, 0.4985], ["C", 0.0, 0.8333, 0.4985], ["C", 0.0, 0.3333, 0.4985], ["Si", 0.1667, 0.6667, 0.4552], ["Si", 0.3333, 0.0, 0.4552], ["Si", 0.1667, 0.1667, 0.4552], ["Si", 0.3333, 0.5, 0.4552], ["Si", 0.5, 0.8333, 0.4552], ["Si", 0.5, 0.3333, 0.4552], ["Si", 0.6667, 0.6667, 0.4552], ["Si", 0.8333, 0.0, 0.4552], ["Si", 0.6667, 0.1667, 0.4552], ["Si", 0.8333, 0.5, 0.4552], ["Si", 0.0, 0.8333, 0.4552], ["Si", 0.0, 0.3333, 0.4552], ["C", 1.0, 0.5, 0.4409], ["C", 0.1667, 0.8333, 0.4409], ["C", 0.0, 0.0, 0.4409], ["C", 0.1667, 0.3333, 0.4409], ["C", 0.3333, 0.6667, 0.4409], ["C", 0.3333, 0.1667, 0.4409], ["C", 0.5, 0.5, 0.4409], ["C", 0.6667, 0.8333, 0.4409], ["C", 0.5, 1.0, 0.4409], ["C", 0.6667, 0.3333, 0.4409], ["C", 0.8333, 0.6667, 0.4409], ["C", 0.8333, 0.1667, 0.4409], ["Si", 1.0, 0.5, 0.3975], ["Si", 0.1667, 0.8333, 0.3975], ["Si", 0.0, 0.0, 0.3975], ["Si", 0.1667, 0.3333, 0.3975], ["Si", 0.3333, 0.6667, 0.3975], ["Si", 0.3333, 0.1667, 0.3975], ["Si", 0.5, 0.5, 0.3975], ["Si", 0.6667, 0.8333, 0.3975], ["Si", 0.5, 1.0, 0.3975], ["Si", 0.6667, 0.3333, 0.3975], ["Si", 0.8333, 0.6667, 0.3975], ["Si", 0.8333, 0.1667, 0.3975], ["C", 0.1667, 0.6667, 0.383], ["C", 0.3333, 0.0, 0.383], ["C", 0.1667, 0.1667, 0.383], ["C", 0.3333, 0.5, 0.383], ["C", 0.5, 0.8333, 0.383], ["C", 0.5, 0.3333, 0.383], ["C", 0.6667, 0.6667, 0.383], ["C", 0.8333, 0.0, 0.383], ["C", 0.6667, 0.1667, 0.383], ["C", 0.8333, 0.5, 0.383], ["C", 0.0, 0.8333, 0.383], ["C", 0.0, 0.3333, 0.383], ["H", 0.1667, 0.6667, 0.3585], ["H", 0.3333, 0.0, 0.3585], ["H", 0.1667, 0.1667, 0.3585], ["H", 0.3333, 0.5, 0.3585], ["H", 0.5, 0.8333, 0.3585], ["H", 0.5, 0.3333, 0.3585], ["H", 0.6667, 0.6667, 0.3585], ["H", 0.8333, 0.0, 0.3585], ["H", 0.6667, 0.1667, 0.3585], ["H", 0.8333, 0.5, 0.3585], ["H", 0.0, 0.8333, 0.3585], ["H", 0.0, 0.3333, 0.3585], ["Si", 0.0038, 0.5041, 0.9995], ["Si", 0.1714, 0.8356, 0.0002], ["Si", 0.0021, 0.0047, 0.9996], ["Si", 0.1693, 0.3375, 0.0012], ["Si", 0.3369, 0.6703, 1.0], ["Si", 0.3316, 0.1713, 0.9999], ["Si", 0.5045, 0.5019, 0.9996], ["Si", 0.6685, 0.836, 0.9992], ["Si", 0.502, 0.0086, 0.999], ["Si", 0.6722, 0.337, 0.0017], ["Si", 0.8382, 0.6678, 0.9989], ["Si", 0.8322, 0.1689, 0.0002], ["C", 0.1701, 0.6693, 0.0145], ["C", 0.3349, 0.0046, 0.0139], ["C", 0.167, 0.1692, 0.015], ["C", 0.3386, 0.5041, 0.0145], ["C", 0.5032, 0.8399, 0.0133], ["C", 0.5017, 0.3351, 0.014], ["C", 0.6705, 0.6697, 0.0134], ["C", 0.8342, 0.0022, 0.014], ["C", 0.6678, 0.1688, 0.015], ["C", 0.8376, 0.5038, 0.015], ["C", 0.0031, 0.8364, 0.0132], ["C", 0.0001, 0.3355, 0.0139], ["Si", 0.1671, 0.667, 0.0577], ["Si", 0.3337, 0.0008, 0.0576], ["Si", 0.1666, 0.1668, 0.0579], ["Si", 0.3346, 0.5009, 0.0577], ["Si", 0.5007, 0.8349, 0.0572], ["Si", 0.5, 0.3338, 0.0577], ["Si", 0.6674, 0.6672, 0.0573], ["Si", 0.8333, 0.0002, 0.0575], ["Si", 0.6666, 0.1665, 0.058], ["Si", 0.8344, 0.5009, 0.0579], ["Si", 0.0004, 0.8337, 0.0572], ["Si", 0.9995, 0.3335, 0.0575], ["C", 0.1667, 0.5, 0.072], ["C", 0.3333, 0.8333, 0.072], ["C", 0.1667, 1.0, 0.072], ["C", 0.3333, 0.3333, 0.072], ["C", 0.5, 0.6667, 0.072], ["C", 0.5, 0.1667, 0.072], ["C", 0.6667, 0.5, 0.072], ["C", 0.8333, 0.8333, 0.072], ["C", 0.6667, 1.0, 0.072], ["C", 0.8333, 0.3333, 0.072], ["C", 0.0, 0.6667, 0.072], ["C", 0.0, 0.1667, 0.072], ["Si", 0.1667, 0.5, 0.1155], ["Si", 0.3333, 0.8333, 0.1155], ["Si", 0.1667, 1.0, 0.1155], ["Si", 0.3333, 0.3333, 0.1155], ["Si", 0.5, 0.6667, 0.1155], ["Si", 0.5, 0.1667, 0.1155], ["Si", 0.6667, 0.5, 0.1155], ["Si", 0.8333, 0.8333, 0.1155], ["Si", 0.6667, 1.0, 0.1155], ["Si", 0.8333, 0.3333, 0.1155], ["Si", 0.0, 0.6667, 0.1155], ["Si", 0.0, 0.1667, 0.1155], ["C", 0.1667, 0.6667, 0.1299], ["C", 0.3333, 0.0, 0.1299], ["C", 0.1667, 0.1667, 0.1299], ["C", 0.3333, 0.5, 0.1299], ["C", 0.5, 0.8333, 0.1299], ["C", 0.5, 0.3333, 0.1299], ["C", 0.6667, 0.6667, 0.1299], ["C", 0.8333, 0.0, 0.1299], ["C", 0.6667, 0.1667, 0.1299], ["C", 0.8333, 0.5, 0.1299], ["C", 0.0, 0.8333, 0.1299], ["C", 0.0, 0.3333, 0.1299], ["Si", 0.1667, 0.6667, 0.1732], ["Si", 0.3333, 0.0, 0.1732], ["Si", 0.1667, 0.1667, 0.1732], ["Si", 0.3333, 0.5, 0.1732], ["Si", 0.5, 0.8333, 0.1732], ["Si", 0.5, 0.3333, 0.1732], ["Si", 0.6667, 0.6667, 0.1732], ["Si", 0.8333, 0.0, 0.1732], ["Si", 0.6667, 0.1667, 0.1732], ["Si", 0.8333, 0.5, 0.1732], ["Si", 0.0, 0.8333, 0.1732], ["Si", 0.0, 0.3333, 0.1732], ["C", 1.0, 0.5, 0.1875], ["C", 0.1667, 0.8333, 0.1875], ["C", 0.0, 0.0, 0.1875], ["C", 0.1667, 0.3333, 0.1875], ["C", 0.3333, 0.6667, 0.1875], ["C", 0.3333, 0.1667, 0.1875], ["C", 0.5, 0.5, 0.1875], ["C", 0.6667, 0.8333, 0.1875], ["C", 0.5, 1.0, 0.1875], ["C", 0.6667, 0.3333, 0.1875], ["C", 0.8333, 0.6667, 0.1875], ["C", 0.8333, 0.1667, 0.1875], ["Si", 1.0, 0.5, 0.2309], ["Si", 0.1667, 0.8333, 0.2309], ["Si", 0.0, 0.0, 0.2309], ["Si", 0.1667, 0.3333, 0.2309], ["Si", 0.3333, 0.6667, 0.2309], ["Si", 0.3333, 0.1667, 0.2309], ["Si", 0.5, 0.5, 0.2309], ["Si", 0.6667, 0.8333, 0.2309], ["Si", 0.5, 1.0, 0.2309], ["Si", 0.6667, 0.3333, 0.2309], ["Si", 0.8333, 0.6667, 0.2309], ["Si", 0.8333, 0.1667, 0.2309], ["C", 0.1667, 0.6667, 0.2454], ["C", 0.3333, 0.0, 0.2454], ["C", 0.1667, 0.1667, 0.2454], ["C", 0.3333, 0.5, 0.2454], ["C", 0.5, 0.8333, 0.2454], ["C", 0.5, 0.3333, 0.2454], ["C", 0.6667, 0.6667, 0.2454], ["C", 0.8333, 0.0, 0.2454], ["C", 0.6667, 0.1667, 0.2454], ["C", 0.8333, 0.5, 0.2454], ["C", 0.0, 0.8333, 0.2454], ["C", 0.0, 0.3333, 0.2454], ["H", 0.1667, 0.6667, 0.2699], ["H", 0.3333, 0.0, 0.2699], ["H", 0.1667, 0.1667, 0.2699], ["H", 0.3333, 0.5, 0.2699], ["H", 0.5, 0.8333, 0.2699], ["H", 0.5, 0.3333, 0.2699], ["H", 0.6667, 0.6667, 0.2699], ["H", 0.8333, 0.0, 0.2699], ["H", 0.6667, 0.1667, 0.2699], ["H", 0.8333, 0.5, 0.2699], ["H", 0.0, 0.8333, 0.2699], ["H", 0.0, 0.3333, 0.2699], ["O", 0.4921, 0.9821, 0.6659], ["Zr", 0.6688, 0.753, 0.8678], ["O", 0.8291, 0.1679, 0.6661], ["Zr", 0.4666, 0.63, 0.7451], ["O", 0.9923, 0.3668, 0.7123], ["Ga", 0.8031, 0.8228, 0.6936], ["O", 0.882, 0.5649, 0.9037], ["O", 0.4246, 0.7768, 0.7683], ["O", 0.6405, 0.625, 0.9081], ["O", 0.0106, 0.9729, 0.8], ["O", 0.4257, 0.4195, 0.7268], ["O", 0.0128, 0.1911, 0.7552], ["Zr", 0.3826, 0.9279, 0.8219], ["O", 0.1249, 0.7058, 0.7284], ["O", 0.3192, 0.1532, 0.6651], ["O", 0.1906, 0.6417, 0.8996], ["Zr", 0.3132, 0.018, 0.9316], ["Zr", 0.9864, 0.1757, 0.7067], ["O", 0.7093, 0.9531, 0.8539], ["O", 0.8064, 0.9868, 0.7123], ["O", 0.3486, 0.6735, 0.9628], ["O", 0.9077, 0.6699, 0.7775], ["O", 0.9968, 0.0127, 0.9621], ["O", 0.2517, 0.992, 0.8421], ["O", 0.3889, 0.2791, 0.8389], ["O", 0.2909, 0.6138, 0.7169], ["O", 0.7343, 0.098, 0.9056], ["O", 0.4683, 0.5894, 0.8525], ["Ga", 0.8515, 0.5418, 0.8615], ["O", 0.497, 0.0549, 0.7814], ["O", 0.4955, 0.4963, 0.6642], ["O", 0.6985, 0.1637, 0.7186], ["O", 0.6538, 0.6762, 0.7192], ["O", 0.9567, 0.7443, 0.8493], ["Ga", 0.8154, 0.3525, 0.6993], ["O", 0.8015, 0.6709, 0.6677], ["O", 0.4007, 0.8144, 0.8542], ["O", 0.5189, 0.5044, 0.9612], ["Zr", 0.6008, 0.4826, 0.6996], ["O", 0.3193, 0.9881, 0.7218], ["Ga", 0.3185, 0.0125, 0.7634], ["Zr", 0.8416, 0.0026, 0.9336], ["O", 0.6726, 0.8491, 0.6648], ["O", 0.5214, 0.8687, 0.7153], ["O", 0.6243, 0.3, 0.911], ["O", 0.9977, 0.506, 0.6658], ["Zr", 0.1943, 0.6478, 0.7675], ["O", 0.1263, 0.8747, 0.9078], ["Zr", 0.4918, 0.2242, 0.8715], ["Zr", 0.0662, 0.3887, 0.8129], ["Zr", 0.5415, 0.4764, 0.8198], ["O", 0.5008, 0.0343, 0.9609], ["O", 0.684, 0.3393, 0.9644], ["Zr", 0.9183, 0.126, 0.8665], ["O", 0.099, 0.3748, 0.8592], ["O", 0.5357, 0.7959, 0.9001], ["O", 0.0187, 0.1847, 0.9109], ["Ga", 0.904, 0.7823, 0.8094], ["O", 0.7293, 0.9509, 0.7765], ["O", 0.8114, 0.1576, 0.9623], ["O", 0.4728, 0.5238, 0.7813], ["O", 0.0143, 0.5183, 0.9623], ["Ga", 0.9398, 0.6791, 0.7344], ["O", 0.2893, 0.1507, 0.7793], ["O", 0.3147, 0.1768, 0.9027], ["O", 0.173, 0.1733, 0.7174], ["O", 0.1812, 0.2833, 0.8052], ["Zr", 0.6085, 0.9986, 0.7532], ["O", 0.1506, 0.3367, 0.6672], ["Ga", 0.6637, 0.0095, 0.6871], ["O", 0.3067, 0.6649, 0.6632], ["O", 0.9996, 0.0111, 0.6671], ["Ga", 0.15, 0.4945, 0.687], ["Ga", 0.5645, 0.9691, 0.8783], ["O", 0.6506, 0.445, 0.86], ["Zr", 0.6969, 0.5004, 0.9313], ["O", 0.8425, 0.6541, 0.9613], ["Ga", 0.9152, 0.0684, 0.7877], ["Zr", 0.07, 0.6653, 0.9286], ["Zr", 0.2203, 0.28, 0.9256], ["Ga", 0.8381, 0.477, 0.7936], ["O", 0.4492, 0.0266, 0.9007], ["O", 0.794, 0.4977, 0.7202], ["O", 0.6718, 0.3476, 0.6692], ["Zr", 0.28, 0.5843, 0.8647], ["O", 0.8519, 0.9121, 0.8947], ["O", 0.6497, 0.4072, 0.795], ["O", 0.7173, 0.6994, 0.8247], ["O", 0.1782, 0.342, 0.9645], ["O", 0.0685, 0.0706, 0.8567], ["O", 0.9706, 0.8464, 0.7154], ["Ga", 0.6677, 0.18, 0.9372], ["Zr", 0.4782, 0.6502, 0.9328], ["O", 0.9053, 0.458, 0.8324], ["O", 0.3178, 0.1725, 0.9619], ["Zr", 0.3202, 0.8078, 0.6981], ["O", 0.5492, 0.1017, 0.8464], ["O", 0.1816, 0.8454, 0.6666], ["Zr", 0.2475, 0.3007, 0.7589], ["O", 0.2226, 0.8449, 0.7868], ["O", 0.3249, 0.4783, 0.9078], ["O", 0.9031, 0.1747, 0.8208], ["O", 0.9871, 0.4633, 0.7761], ["Ga", 0.0893, 0.914, 0.8694], ["O", 0.1853, 0.8377, 0.9622], ["Zr", 0.1718, 0.0106, 0.6945], ["O", 0.2157, 0.6036, 0.8195], ["O", 0.2321, 0.4796, 0.7645], ["O", 0.6701, 0.8344, 0.9608], ["Ga", 0.2053, 0.1335, 0.8218]]}, "structure_after_r2scan": {"lattice_angstrom": [[9.228, 5.328, 0.0], [-9.228, 5.328, 0.0], [0.0, 0.0, 43.61]], "sites_fractional": [["Si", 0.9962, 0.5001, 0.6284], ["Si", 0.1664, 0.8318, 0.6284], ["Si", 0.9978, 0.0012, 0.6288], ["Si", 0.1627, 0.3315, 0.6289], ["Si", 0.328, 0.6647, 0.6259], ["Si", 0.3308, 0.1643, 0.6282], ["Si", 0.4966, 0.4984, 0.6276], ["Si", 0.6644, 0.8319, 0.6272], ["Si", 0.4955, 0.9958, 0.6282], ["Si", 0.6649, 0.3329, 0.6304], ["Si", 0.8257, 0.6656, 0.6301], ["Si", 0.8323, 0.1665, 0.628], ["C", 0.1617, 0.6655, 0.613], ["C", 0.3314, 0.9982, 0.6137], ["C", 0.1645, 0.1666, 0.6144], ["C", 0.3293, 0.4974, 0.6139], ["C", 0.4975, 0.8314, 0.6134], ["C", 0.4987, 0.3312, 0.6146], ["C", 0.6632, 0.6657, 0.6134], ["C", 0.8323, 0.0002, 0.6137], ["C", 0.6639, 0.1657, 0.6152], ["C", 0.8295, 0.5001, 0.6153], ["C", 0.9972, 0.8322, 0.6158], ["C", 0.9975, 0.3333, 0.614], ["Si", 0.1653, 0.6665, 0.5703], ["Si", 0.3332, 0.9995, 0.5706], ["Si", 0.1661, 0.1667, 0.5709], ["Si", 0.3324, 0.4991, 0.5706], ["Si", 0.4997, 0.8329, 0.5704], ["Si", 0.5002, 0.3326, 0.5711], ["Si", 0.6662, 0.6664, 0.5706], ["Si", 0.8336, 0.0002, 0.5706], ["Si", 0.666, 0.1668, 0.5712], ["Si", 0.8324, 0.5001, 0.5714], ["Si", 0.9993, 0.8328, 0.5714], ["Si", 0.9996, 0.3332, 0.5708], ["C", 0.1667, 0.5, 0.5564], ["C", 0.3333, 0.8333, 0.5564], ["C", 0.1667, 1.0, 0.5564], ["C", 0.3333, 0.3333, 0.5564], ["C", 0.5, 0.6667, 0.5564], ["C", 0.5, 0.1667, 0.5564], ["C", 0.6667, 0.5, 0.5564], ["C", 0.8333, 0.8333, 0.5564], ["C", 0.6667, 1.0, 0.5564], ["C", 0.8333, 0.3333, 0.5564], ["C", 0.0, 0.6667, 0.5564], ["C", 0.0, 0.1667, 0.5564], ["Si", 0.1667, 0.5, 0.5129], ["Si", 0.3333, 0.8333, 0.5129], ["Si", 0.1667, 1.0, 0.5129], ["Si", 0.3333, 0.3333, 0.5129], ["Si", 0.5, 0.6667, 0.5129], ["Si", 0.5, 0.1667, 0.5129], ["Si", 0.6667, 0.5, 0.5129], ["Si", 0.8333, 0.8333, 0.5129], ["Si", 0.6667, 1.0, 0.5129], ["Si", 0.8333, 0.3333, 0.5129], ["Si", 0.0, 0.6667, 0.5129], ["Si", 0.0, 0.1667, 0.5129], ["C", 0.1667, 0.6667, 0.4985], ["C", 0.3333, 0.0, 0.4985], ["C", 0.1667, 0.1667, 0.4985], ["C", 0.3333, 0.5, 0.4985], ["C", 0.5, 0.8333, 0.4985], ["C", 0.5, 0.3333, 0.4985], ["C", 0.6667, 0.6667, 0.4985], ["C", 0.8333, 0.0, 0.4985], ["C", 0.6667, 0.1667, 0.4985], ["C", 0.8333, 0.5, 0.4985], ["C", 0.0, 0.8333, 0.4985], ["C", 0.0, 0.3333, 0.4985], ["Si", 0.1667, 0.6667, 0.4552], ["Si", 0.3333, 0.0, 0.4552], ["Si", 0.1667, 0.1667, 0.4552], ["Si", 0.3333, 0.5, 0.4552], ["Si", 0.5, 0.8333, 0.4552], ["Si", 0.5, 0.3333, 0.4552], ["Si", 0.6667, 0.6667, 0.4552], ["Si", 0.8333, 0.0, 0.4552], ["Si", 0.6667, 0.1667, 0.4552], ["Si", 0.8333, 0.5, 0.4552], ["Si", 0.0, 0.8333, 0.4552], ["Si", 0.0, 0.3333, 0.4552], ["C", 1.0, 0.5, 0.4409], ["C", 0.1667, 0.8333, 0.4409], ["C", 0.0, 0.0, 0.4409], ["C", 0.1667, 0.3333, 0.4409], ["C", 0.3333, 0.6667, 0.4409], ["C", 0.3333, 0.1667, 0.4409], ["C", 0.5, 0.5, 0.4409], ["C", 0.6667, 0.8333, 0.4409], ["C", 0.5, 1.0, 0.4409], ["C", 0.6667, 0.3333, 0.4409], ["C", 0.8333, 0.6667, 0.4409], ["C", 0.8333, 0.1667, 0.4409], ["Si", 1.0, 0.5, 0.3975], ["Si", 0.1667, 0.8333, 0.3975], ["Si", 0.0, 0.0, 0.3975], ["Si", 0.1667, 0.3333, 0.3975], ["Si", 0.3333, 0.6667, 0.3975], ["Si", 0.3333, 0.1667, 0.3975], ["Si", 0.5, 0.5, 0.3975], ["Si", 0.6667, 0.8333, 0.3975], ["Si", 0.5, 1.0, 0.3975], ["Si", 0.6667, 0.3333, 0.3975], ["Si", 0.8333, 0.6667, 0.3975], ["Si", 0.8333, 0.1667, 0.3975], ["C", 0.1667, 0.6667, 0.383], ["C", 0.3333, 0.0, 0.383], ["C", 0.1667, 0.1667, 0.383], ["C", 0.3333, 0.5, 0.383], ["C", 0.5, 0.8333, 0.383], ["C", 0.5, 0.3333, 0.383], ["C", 0.6667, 0.6667, 0.383], ["C", 0.8333, 0.0, 0.383], ["C", 0.6667, 0.1667, 0.383], ["C", 0.8333, 0.5, 0.383], ["C", 0.0, 0.8333, 0.383], ["C", 0.0, 0.3333, 0.383], ["H", 0.1667, 0.6667, 0.3585], ["H", 0.3333, 0.0, 0.3585], ["H", 0.1667, 0.1667, 0.3585], ["H", 0.3333, 0.5, 0.3585], ["H", 0.5, 0.8333, 0.3585], ["H", 0.5, 0.3333, 0.3585], ["H", 0.6667, 0.6667, 0.3585], ["H", 0.8333, 0.0, 0.3585], ["H", 0.6667, 0.1667, 0.3585], ["H", 0.8333, 0.5, 0.3585], ["H", 0.0, 0.8333, 0.3585], ["H", 0.0, 0.3333, 0.3585], ["Si", 0.0029, 0.5013, 0.9997], ["Si", 0.1708, 0.8329, 0.0002], ["Si", 0.002, 0.002, 0.9999], ["Si", 0.169, 0.335, 0.0011], ["Si", 0.336, 0.6675, 1.0], ["Si", 0.3311, 0.1684, 0.0001], ["Si", 0.504, 0.499, 0.9999], ["Si", 0.6678, 0.8329, 0.9994], ["Si", 0.5019, 0.0061, 0.9993], ["Si", 0.6717, 0.3347, 0.0019], ["Si", 0.8371, 0.6651, 0.9993], ["Si", 0.8325, 0.1664, 0.0003], ["C", 0.1696, 0.6669, 0.0145], ["C", 0.3344, 0.0021, 0.014], ["C", 0.1667, 0.1673, 0.0151], ["C", 0.3378, 0.5017, 0.0144], ["C", 0.5025, 0.8374, 0.0132], ["C", 0.5013, 0.3325, 0.0141], ["C", 0.6699, 0.6673, 0.0136], ["C", 0.8338, 0.9996, 0.0141], ["C", 0.668, 0.1669, 0.0151], ["C", 0.8371, 0.5015, 0.0152], ["C", 0.0029, 0.834, 0.0132], ["C", 0.0002, 0.3334, 0.0139], ["Si", 0.1671, 0.6665, 0.0577], ["Si", 0.3335, 0.0003, 0.0575], ["Si", 0.1665, 0.1664, 0.0579], ["Si", 0.3344, 0.5004, 0.0576], ["Si", 0.5005, 0.8344, 0.0572], ["Si", 0.4998, 0.3331, 0.0577], ["Si", 0.6672, 0.6667, 0.0573], ["Si", 0.8332, 0.9997, 0.0575], ["Si", 0.6667, 0.1662, 0.058], ["Si", 0.8343, 0.5005, 0.0579], ["Si", 0.0003, 0.8332, 0.0572], ["Si", 0.9996, 0.3332, 0.0575], ["C", 0.1667, 0.5, 0.072], ["C", 0.3333, 0.8333, 0.072], ["C", 0.1667, 1.0, 0.072], ["C", 0.3333, 0.3333, 0.072], ["C", 0.5, 0.6667, 0.072], ["C", 0.5, 0.1667, 0.072], ["C", 0.6667, 0.5, 0.072], ["C", 0.8333, 0.8333, 0.072], ["C", 0.6667, 1.0, 0.072], ["C", 0.8333, 0.3333, 0.072], ["C", 0.0, 0.6667, 0.072], ["C", 0.0, 0.1667, 0.072], ["Si", 0.1667, 0.5, 0.1155], ["Si", 0.3333, 0.8333, 0.1155], ["Si", 0.1667, 1.0, 0.1155], ["Si", 0.3333, 0.3333, 0.1155], ["Si", 0.5, 0.6667, 0.1155], ["Si", 0.5, 0.1667, 0.1155], ["Si", 0.6667, 0.5, 0.1155], ["Si", 0.8333, 0.8333, 0.1155], ["Si", 0.6667, 1.0, 0.1155], ["Si", 0.8333, 0.3333, 0.1155], ["Si", 0.0, 0.6667, 0.1155], ["Si", 0.0, 0.1667, 0.1155], ["C", 0.1667, 0.6667, 0.1299], ["C", 0.3333, 0.0, 0.1299], ["C", 0.1667, 0.1667, 0.1299], ["C", 0.3333, 0.5, 0.1299], ["C", 0.5, 0.8333, 0.1299], ["C", 0.5, 0.3333, 0.1299], ["C", 0.6667, 0.6667, 0.1299], ["C", 0.8333, 0.0, 0.1299], ["C", 0.6667, 0.1667, 0.1299], ["C", 0.8333, 0.5, 0.1299], ["C", 0.0, 0.8333, 0.1299], ["C", 0.0, 0.3333, 0.1299], ["Si", 0.1667, 0.6667, 0.1732], ["Si", 0.3333, 0.0, 0.1732], ["Si", 0.1667, 0.1667, 0.1732], ["Si", 0.3333, 0.5, 0.1732], ["Si", 0.5, 0.8333, 0.1732], ["Si", 0.5, 0.3333, 0.1732], ["Si", 0.6667, 0.6667, 0.1732], ["Si", 0.8333, 0.0, 0.1732], ["Si", 0.6667, 0.1667, 0.1732], ["Si", 0.8333, 0.5, 0.1732], ["Si", 0.0, 0.8333, 0.1732], ["Si", 0.0, 0.3333, 0.1732], ["C", 1.0, 0.5, 0.1875], ["C", 0.1667, 0.8333, 0.1875], ["C", 0.0, 0.0, 0.1875], ["C", 0.1667, 0.3333, 0.1875], ["C", 0.3333, 0.6667, 0.1875], ["C", 0.3333, 0.1667, 0.1875], ["C", 0.5, 0.5, 0.1875], ["C", 0.6667, 0.8333, 0.1875], ["C", 0.5, 1.0, 0.1875], ["C", 0.6667, 0.3333, 0.1875], ["C", 0.8333, 0.6667, 0.1875], ["C", 0.8333, 0.1667, 0.1875], ["Si", 1.0, 0.5, 0.2309], ["Si", 0.1667, 0.8333, 0.2309], ["Si", 0.0, 0.0, 0.2309], ["Si", 0.1667, 0.3333, 0.2309], ["Si", 0.3333, 0.6667, 0.2309], ["Si", 0.3333, 0.1667, 0.2309], ["Si", 0.5, 0.5, 0.2309], ["Si", 0.6667, 0.8333, 0.2309], ["Si", 0.5, 1.0, 0.2309], ["Si", 0.6667, 0.3333, 0.2309], ["Si", 0.8333, 0.6667, 0.2309], ["Si", 0.8333, 0.1667, 0.2309], ["C", 0.1667, 0.6667, 0.2454], ["C", 0.3333, 0.0, 0.2454], ["C", 0.1667, 0.1667, 0.2454], ["C", 0.3333, 0.5, 0.2454], ["C", 0.5, 0.8333, 0.2454], ["C", 0.5, 0.3333, 0.2454], ["C", 0.6667, 0.6667, 0.2454], ["C", 0.8333, 0.0, 0.2454], ["C", 0.6667, 0.1667, 0.2454], ["C", 0.8333, 0.5, 0.2454], ["C", 0.0, 0.8333, 0.2454], ["C", 0.0, 0.3333, 0.2454], ["H", 0.1667, 0.6667, 0.2699], ["H", 0.3333, 0.0, 0.2699], ["H", 0.1667, 0.1667, 0.2699], ["H", 0.3333, 0.5, 0.2699], ["H", 0.5, 0.8333, 0.2699], ["H", 0.5, 0.3333, 0.2699], ["H", 0.6667, 0.6667, 0.2699], ["H", 0.8333, 0.0, 0.2699], ["H", 0.6667, 0.1667, 0.2699], ["H", 0.8333, 0.5, 0.2699], ["H", 0.0, 0.8333, 0.2699], ["H", 0.0, 0.3333, 0.2699], ["O", 0.4925, 0.978, 0.666], ["Zr", 0.6677, 0.742, 0.8683], ["O", 0.8287, 0.163, 0.6662], ["Zr", 0.4691, 0.6185, 0.7449], ["O", 0.9935, 0.358, 0.7124], ["Ga", 0.8031, 0.8143, 0.6935], ["O", 0.886, 0.559, 0.9042], ["O", 0.4261, 0.7659, 0.7674], ["O", 0.6401, 0.6174, 0.9086], ["O", 0.0137, 0.9598, 0.7999], ["O", 0.4304, 0.4069, 0.7276], ["O", 0.0116, 0.1785, 0.7556], ["Zr", 0.3927, 0.9259, 0.8221], ["O", 0.1272, 0.6944, 0.7297], ["O", 0.3186, 0.1481, 0.6652], ["O", 0.1931, 0.6319, 0.8992], ["Zr", 0.3172, 0.0132, 0.9321], ["Zr", 0.9845, 0.1669, 0.7068], ["O", 0.7078, 0.941, 0.8543], ["O", 0.8055, 0.9779, 0.7126], ["O", 0.3464, 0.6683, 0.9626], ["O", 0.9106, 0.6575, 0.7774], ["O", 0.9968, 0.0074, 0.9624], ["O", 0.2611, 0.9882, 0.8425], ["O", 0.3937, 0.2719, 0.8391], ["O", 0.293, 0.6052, 0.7162], ["O", 0.7309, 0.084, 0.9064], ["O", 0.4707, 0.5782, 0.8524], ["Ga", 0.856, 0.5317, 0.8619], ["O", 0.5001, 0.0448, 0.7806], ["O", 0.4957, 0.4921, 0.6646], ["O", 0.7009, 0.157, 0.7185], ["O", 0.6547, 0.6667, 0.7187], ["O", 0.9727, 0.7324, 0.8487], ["Ga", 0.8181, 0.3451, 0.6985], ["O", 0.8025, 0.665, 0.6675], ["O", 0.401, 0.8028, 0.8533], ["O", 0.5175, 0.4992, 0.9616], ["Zr", 0.602, 0.4727, 0.699], ["O", 0.3155, 0.9781, 0.7219], ["Ga", 0.3177, 0.9981, 0.7636], ["Zr", 0.8407, 0.9937, 0.9342], ["O", 0.6728, 0.8434, 0.6648], ["O", 0.5217, 0.863, 0.7149], ["O", 0.6306, 0.2921, 0.911], ["O", 0.9979, 0.4991, 0.6662], ["Zr", 0.1984, 0.6347, 0.7689], ["O", 0.1318, 0.8673, 0.9079], ["Zr", 0.4952, 0.2161, 0.8719], ["Zr", 0.0617, 0.3705, 0.8139], ["Zr", 0.5472, 0.4675, 0.8197], ["O", 0.5018, 0.0316, 0.9611], ["O", 0.6841, 0.3358, 0.9645], ["Zr", 0.92, 0.1104, 0.867], ["O", 0.0981, 0.3608, 0.8597], ["O", 0.5302, 0.7828, 0.8999], ["O", 0.0186, 0.174, 0.911], ["Ga", 0.9118, 0.7699, 0.81], ["O", 0.7281, 0.9359, 0.7765], ["O", 0.8127, 0.1526, 0.9624], ["O", 0.4859, 0.5253, 0.7821], ["O", 0.0119, 0.5131, 0.9625], ["Ga", 0.9429, 0.67, 0.7342], ["O", 0.2926, 0.1393, 0.7796], ["O", 0.3202, 0.1721, 0.9032], ["O", 0.1714, 0.1648, 0.7171], ["O", 0.1836, 0.2728, 0.8049], ["Zr", 0.6135, 0.9901, 0.7526], ["O", 0.1515, 0.3309, 0.667], ["Ga", 0.6634, 0.0024, 0.6867], ["O", 0.3067, 0.66, 0.6631], ["O", 0.9988, 0.0043, 0.6672], ["Ga", 0.151, 0.4865, 0.687], ["Ga", 0.5643, 0.9579, 0.8788], ["O", 0.6549, 0.4357, 0.8606], ["Zr", 0.7009, 0.4957, 0.9315], ["O", 0.8392, 0.6499, 0.9617], ["Ga", 0.9147, 0.0511, 0.7875], ["Zr", 0.0758, 0.6587, 0.9286], ["Zr", 0.22, 0.2711, 0.9261], ["Ga", 0.8414, 0.4648, 0.7933], ["O", 0.448, 0.0168, 0.9003], ["O", 0.7966, 0.4893, 0.7198], ["O", 0.6714, 0.341, 0.669], ["Zr", 0.2822, 0.5724, 0.8645], ["O", 0.851, 0.9027, 0.8951], ["O", 0.6529, 0.3942, 0.7952], ["O", 0.7272, 0.6882, 0.8268], ["O", 0.177, 0.3377, 0.9643], ["O", 0.0715, 0.0574, 0.8568], ["O", 0.971, 0.8368, 0.7154], ["Ga", 0.6717, 0.1752, 0.9376], ["Zr", 0.476, 0.6411, 0.9334], ["O", 0.906, 0.4444, 0.8326], ["O", 0.3168, 0.167, 0.9621], ["Zr", 0.32, 0.7987, 0.6982], ["O", 0.5568, 0.096, 0.8468], ["O", 0.1816, 0.8387, 0.6666], ["Zr", 0.2475, 0.2863, 0.7585], ["O", 0.2282, 0.8334, 0.788], ["O", 0.3254, 0.4685, 0.9079], ["O", 0.9041, 0.1559, 0.8212], ["O", 0.9901, 0.4481, 0.7766], ["Ga", 0.0984, 0.9037, 0.869], ["O", 0.1857, 0.8332, 0.9623], ["Zr", 0.1722, 0.0035, 0.6939], ["O", 0.2171, 0.5841, 0.819], ["O", 0.2411, 0.4691, 0.7631], ["O", 0.6679, 0.8289, 0.961], ["Ga", 0.2103, 0.1259, 0.8219]]}, "definitions": "The barrier for holes is the channel's valence edge less the insulator's, and that for electrons is the insulator's conduction edge less the channel's. By our own rule, the glass's valence edge passes over one filled level for every 20 anions, which in oxides usually puts it 0.2 to 0.7 eV under the highest, and with nitrogen can put it further. Its conduction edge passes over up to as many empty levels that are spread over fewer than ten atoms.", "run_times": ["r²SCAN and HSE06 on the channel's crystal (8 atoms): 8 s on 16 vCPUs (Intel Xeon).", "melt, quench and vibrations of the glass with PET-MAD, 6 runs (112 atoms): 2,018 to 3,136 s each on 4 vCPUs (AMD EPYC).", "r²SCAN relaxation of the glass in the DFT code, 6 runs (112 atoms): 100 to 1,210 s each on 16 vCPUs (AMD EPYC, Intel Xeon).", "levels of the glass in the DFT code, once with HSE06 and twice with dielectric-dependent PBE0, 6 runs (112 atoms): 332 to 694 s each on 16 vCPUs (AMD EPYC, Intel Xeon).", "melt and quench of the insulator on the channel with PET-MAD, 10 runs (278 atoms): 1,293 to 3,552 s each on 16 vCPUs (AMD EPYC).", "r²SCAN relaxation of the stack in the DFT code, 10 runs (374 atoms): 189 to 308 s each on 16 vCPUs (AMD EPYC, Intel Xeon)."]}